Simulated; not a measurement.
{"formula": "V2O3", "space_group": "C2/c", "property": "relaxed structure and ground state", "method": {"name": "LDA", "program": "dft", "in_general": "The crystal is relaxed with density functional theory in a plane-wave PAW code, using LDA, the local density approximation, with spin. DFT starts from a learned potential's guess (PET-MAD or PET-OMat) where that lies near the starting structure, and from the starting structure too where the guess goes far. A few collinear magnetic orders are tried wherever a moment survives, and the relaxation keeps the starting symmetry unless such an order lowers it. All this is at 0 K, for perfectly ordered crystals, without zero-point energy, spin–orbit coupling, a Hubbard U or long-range dispersion forces.", "caveats": ["Its PAW files were made for PBE, and in tests two programs' LDA formation energies typically differed by 0.01 eV per atom, and by 0.02 in oxides."]}, "structure": {"cell": {"a": 8.299, "b": 4.78, "c": 5.041, "beta": 117.62}, "sites": [["V", "8f", 0.0809, 0.2163, 0.0257], ["O", "4e", 0, 0.4422, 0.25], ["O", "8f", 0.1755, 0.1184, 0.7411]], "relaxed_in": "LDA", "starting_structure": "a measured one from the Crystallography Open Database", "before_relaxation": {"space_group": "R-3c", "cell": {"a": 4.942, "c": 14.016}, "sites": [["V", "12c", 0, 0, 0.1533], ["O", "18e", 0.3198, 0, 0.25]]}}, "values": {"volume_Å3_per_atom": 8.86, "density_g_per_cm3": 5.62, "formation_energy_eV_per_atom": -2.646, "band_gap_eV": 0.0, "magnetic_order": "none"}, "measured": ["Measured at an unlisted temperature: a = 8.610 Å, b = 5.003 Å, c = 5.543 Å and β = 122.98° (Rozier et al., Zeitschrift für anorganische und allgemeine Chemie 628, 1236, 2002; COD 1532125). The relaxed volume is 11.5% smaller. In the measured cell, the relaxed fractional coordinates put every atom within 0.27 Å of its measured place.", "The calculation began from the structure of COD 1532124 (Rozier et al., Zeitschrift für anorganische und allgemeine Chemie 628, 1236, 2002)."], "notes_on_the_results": {"notes": ["Relaxed V₂O₃: space group C2/c, 10 atoms in the primitive cell, 8.86 Å³ per atom, 5.62 g/cm³", "The crystal began in space group R-3c with 10 atoms in the primitive cell, and lost some of that symmetry.", "Neighbours: V has 6 O at 1.89 to 2.04 Å and 2 V at 2.41 and 2.46 Å [VO₆ octahedron, angles 79 to 108°]. O1 has 4 V (2 at 1.90 and 2 at 2.04 Å). O2 has 4 V (1 at 1.89, 1 at 1.97 and 2 at 1.98 Å).", "Formation energy: −2.646 eV per atom, from bcc V (space group Im-3m) and O₂ molecules.", "Magnetism: no moments. This structure was reached by a start whose moments died as it relaxed, and no other start with spin was tried on it.", "This is the lowest state found from 12 collinear starts. On the structure relaxed from parallel spins, rougher runs with fewer k-points give the states these energies in meV per V, by the share of V–V pairs that are opposed: parallel (0.7 μB on V), 0; all at 2.53 Å, 2/3 at 2.73 Å and 1/3 at 3.60 Å (0.6 μB on V), +4.2; half at 2.53 Å, all at 2.73 Å and half at 3.60 Å (0.3 to 0.7 μB on V), +6.6; all at 2.53 Å, 1/3 at 2.73 Å and 2/3 at 3.60 Å (0.6 μB on V), +7.7. With each relaxed and with the full k-points, this state lies 42 meV per V below parallel spins. Parallel spins relaxed to another structure, so that difference includes the change of structure. The list leaves out further states, from +8.1 up.", "Band gap (LDA): none, so it is a metal. The density of states at the Fermi level, averaged over about 0.1 eV, is 0.50 per eV per atom."]}, "run_times": {"this_calculation": ["LDA single point, 16 runs: from 2 s (10 atoms, 200 k-points, light settings) to 43 s (10 atoms, 200 k-points, spin-polarised, light settings) on 4 vCPUs, summing to 4.7 min.", "LDA single point, 3 runs (spin-polarised): from 21 s (10 atoms, 200 k-points, light settings) to 26 s (20 atoms, 648 k-points) on 16 vCPUs (AMD EPYC), summing to 72 s.", "LDA relaxation, 7 runs: from 22 s (10 atoms, 432 k-points, spin-polarised, 8 steps) to 3.6 min (20 atoms, 210 k-points, spin-polarised, 21 steps) on 16 vCPUs, summing to 11 min.", "LDA relaxation (10 atoms, 448 k-points, 8 steps): 16 s on 4 vCPUs (AMD EPYC).", "LDA relaxation, unconverged, 2 runs (20 atoms, 200 k-points, spin-polarised): 2.5 min (28 steps) and 8.0 min (33 steps) on 16 vCPUs (AMD EPYC).", "LDA single point, 2 runs: 23 s (10 atoms, 960 k-points) and 63 s (20 atoms, 490 k-points) on 4 vCPUs (Intel Xeon).", "LDA single point with band energies (10 atoms, 480 k-points, bands at 678 k-points): 70 s on 4 vCPUs (Intel Xeon).", "Together these used 6.6 vCPU-hours."]}}